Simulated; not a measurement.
{"series": "Ions by the loss of NMe2 from Si(NMe2)2X2, in the gas", "what_changes": "the ligand X", "about": "These values are gathered from the members' own records, and the series may have further members that aren't given here. A pair of members is compared in the methods that have both. The methods disagree on it if two put it in opposite orders, each by more than any stated margin, and it's otherwise too close to tell if one is within that margin. Signs are counted likewise. A percentage is null where the mean size is within the margin. Agreement between methods doesn't show that they're right.", "quantities": [{"quantity": "the threshold at 0 K of dissociative attachment, with the electron on what is lost, in eV", "methods_and_checks": ["A threshold is the least energy that an electron has to bring for the parts at rest, with no barrier or resonance calculated, and a negative one means that the step gives out energy. Single points in PySCF, in a triple-zeta basis with diffuse functions (quadruple zeta for CCSD(T)), on ωB97X-D3(BJ) structures, with a shared spin–orbit shift and, unless the value is vertical, zero-point energy. A member may never have been made. Each ion has the lowest form that any start reached. Other isomers weren't searched for, and may lie lower. Thresholds of attachment aren't checked against measurements."], "members": [{"member": "e⁻ + SiH2(NMe2)2 → SiH2(NMe2) + NMe2⁻ (X = H)", "ωB97M-V": 3.52, "PBE0-D3(BJ)": 3.34, "r²SCAN-D4": 3.18, "B2GP-PLYP-D3(BJ)": 3.47, "CCSD(T)": 3.5}, {"member": "e⁻ + SiMe2(NMe2)2 → SiMe2(NMe2) + NMe2⁻ (X = Me)", "ωB97M-V": 3.7, "PBE0-D3(BJ)": 3.48, "r²SCAN-D4": 3.32, "B2GP-PLYP-D3(BJ)": 3.62, "CCSD(T)": 3.65}, {"member": "e⁻ + SiCl2(NMe2)2 → SiCl2(NMe2) + NMe2⁻ (X = Cl)", "ωB97M-V": 3.77, "PBE0-D3(BJ)": 3.56, "r²SCAN-D4": 3.39, "B2GP-PLYP-D3(BJ)": 3.71, "CCSD(T)": 3.76}], "agreement": {"margin": 0.05, "all methods": {"on_each_member's_sign": {"agree": 3, "disagree": 0}, "on_each_pair's_order": {"agree": 3, "disagree": 0}}, "PBE0-D3(BJ) against ωB97M-V": {"on_each_member's_sign": {"agree": 3, "disagree": 0}, "on_each_pair's_order": {"agree": 3, "disagree": 0}, "mean_difference": -0.203, "mean_absolute_difference_as_percent_of_the_mean_size": 5.6, "mean_absolute_difference_in_changes_between_members_as_percent_of_their_mean_size": 16.0}, "r²SCAN-D4 against ωB97M-V": {"on_each_member's_sign": {"agree": 3, "disagree": 0}, "on_each_pair's_order": {"agree": 3, "disagree": 0}, "mean_difference": -0.367, "mean_absolute_difference_as_percent_of_the_mean_size": 10.0, "mean_absolute_difference_in_changes_between_members_as_percent_of_their_mean_size": 16.0}, "B2GP-PLYP-D3(BJ) against ωB97M-V": {"on_each_member's_sign": {"agree": 3, "disagree": 0}, "on_each_pair's_order": {"agree": 3, "disagree": 0}, "mean_difference": -0.0633, "mean_absolute_difference_as_percent_of_the_mean_size": 1.7, "mean_absolute_difference_in_changes_between_members_as_percent_of_their_mean_size": 12.0}, "CCSD(T) against ωB97M-V": {"on_each_member's_sign": {"agree": 3, "disagree": 0}, "on_each_pair's_order": {"agree": 3, "disagree": 0}, "mean_difference": -0.0267, "mean_absolute_difference_as_percent_of_the_mean_size": 0.7, "mean_absolute_difference_in_changes_between_members_as_percent_of_their_mean_size": 16.0}}}, {"quantity": "the threshold at 0 K of dissociative ionisation, in eV", "methods_and_checks": ["A threshold is the least energy that an electron has to bring for the parts at rest, with no barrier or resonance calculated, and a negative one means that the step gives out energy. Single points in PySCF, in a triple-zeta basis with diffuse functions (quadruple zeta for CCSD(T)), on ωB97X-D3(BJ) structures, with a shared spin–orbit shift and, unless the value is vertical, zero-point energy. A member may never have been made. Each ion has the lowest form that any start reached. Other isomers weren't searched for, and may lie lower. The check that follows covers only the members that are marked as within it. On 16 measured thresholds of dissociative ionisation (of halomethanes, three hydrides and three carbonyls), ωB97M-V is off by a mean of 0.25 eV (2.1%), which passes the limit of 3% that was set beforehand, as do its trends."], "members": [{"member": "e⁻ + SiH2(NMe2)2 → SiH2(NMe2)⁺ + NMe2 + 2 e⁻ (X = H)", "ωB97M-V": 10.18, "PBE0-D3(BJ)": 10.12, "r²SCAN-D4": 10.0, "B2GP-PLYP-D3(BJ)": 10.13, "CCSD(T)": 10.24}, {"member": "e⁻ + SiMe2(NMe2)2 → SiMe2(NMe2)⁺ + NMe2 + 2 e⁻ (X = Me)", "ωB97M-V": 9.48, "PBE0-D3(BJ)": 9.36, "r²SCAN-D4": 9.24, "B2GP-PLYP-D3(BJ)": 9.45, "CCSD(T)": 9.59}, {"member": "e⁻ + SiCl2(NMe2)2 → SiCl2(NMe2)⁺ + NMe2 + 2 e⁻ (X = Cl)", "ωB97M-V": 10.8, "PBE0-D3(BJ)": 10.69, "r²SCAN-D4": 10.54, "B2GP-PLYP-D3(BJ)": 10.76, "CCSD(T)": 10.87}], "agreement": {"margin": 0.05, "all methods": {"on_each_member's_sign": {"agree": 3, "disagree": 0}, "on_each_pair's_order": {"agree": 3, "disagree": 0}}, "PBE0-D3(BJ) against ωB97M-V": {"on_each_member's_sign": {"agree": 3, "disagree": 0}, "on_each_pair's_order": {"agree": 3, "disagree": 0}, "mean_difference": -0.0967, "mean_absolute_difference_as_percent_of_the_mean_size": 1.0, "mean_absolute_difference_in_changes_between_members_as_percent_of_their_mean_size": 4.5}, "r²SCAN-D4 against ωB97M-V": {"on_each_member's_sign": {"agree": 3, "disagree": 0}, "on_each_pair's_order": {"agree": 3, "disagree": 0}, "mean_difference": -0.227, "mean_absolute_difference_as_percent_of_the_mean_size": 2.2, "mean_absolute_difference_in_changes_between_members_as_percent_of_their_mean_size": 6.1}, "B2GP-PLYP-D3(BJ) against ωB97M-V": {"on_each_member's_sign": {"agree": 3, "disagree": 0}, "on_each_pair's_order": {"agree": 3, "disagree": 0}, "mean_difference": -0.04, "mean_absolute_difference_as_percent_of_the_mean_size": 0.4, "mean_absolute_difference_in_changes_between_members_as_percent_of_their_mean_size": 1.5}, "CCSD(T) against ωB97M-V": {"on_each_member's_sign": {"agree": 3, "disagree": 0}, "on_each_pair's_order": {"agree": 3, "disagree": 0}, "mean_difference": 0.08, "mean_absolute_difference_as_percent_of_the_mean_size": 0.8, "mean_absolute_difference_in_changes_between_members_as_percent_of_their_mean_size": 3.8}}}, {"quantity": "the threshold at 0 K of dissociative attachment, with the electron on what remains, in eV", "methods_and_checks": ["A threshold is the least energy that an electron has to bring for the parts at rest, with no barrier or resonance calculated, and a negative one means that the step gives out energy. Single points in PySCF, in a triple-zeta basis with diffuse functions (quadruple zeta for CCSD(T)), on ωB97X-D3(BJ) structures, with a shared spin–orbit shift and, unless the value is vertical, zero-point energy. A member may never have been made. Each ion has the lowest form that any start reached. Other isomers weren't searched for, and may lie lower. Thresholds of attachment aren't checked against measurements."], "members": [{"member": "e⁻ + SiH2(NMe2)2 → SiH2(NMe2)⁻ + NMe2 (X = H)", "ωB97M-V": 2.82, "PBE0-D3(BJ)": 2.74, "r²SCAN-D4": 2.62, "B2GP-PLYP-D3(BJ)": 2.96, "CCSD(T)": 2.89}, {"member": "e⁻ + SiMe2(NMe2)2 → SiMe2(NMe2)⁻ + NMe2 (X = Me)", "ωB97M-V": 3.26, "PBE0-D3(BJ)": 3.18, "r²SCAN-D4": 3.06, "B2GP-PLYP-D3(BJ)": 3.34, "CCSD(T)": 3.27}, {"member": "e⁻ + SiCl2(NMe2)2 → SiCl2(NMe2)⁻ + NMe2 (X = Cl)", "ωB97M-V": 1.85, "PBE0-D3(BJ)": 1.82, "r²SCAN-D4": 1.73, "B2GP-PLYP-D3(BJ)": 1.97, "CCSD(T)": 1.98}], "agreement": {"margin": 0.05, "all methods": {"on_each_member's_sign": {"agree": 3, "disagree": 0}, "on_each_pair's_order": {"agree": 3, "disagree": 0}}, "PBE0-D3(BJ) against ωB97M-V": {"on_each_member's_sign": {"agree": 3, "disagree": 0}, "on_each_pair's_order": {"agree": 3, "disagree": 0}, "mean_difference": -0.0633, "mean_absolute_difference_as_percent_of_the_mean_size": 2.4, "mean_absolute_difference_in_changes_between_members_as_percent_of_their_mean_size": 3.5}, "r²SCAN-D4 against ωB97M-V": {"on_each_member's_sign": {"agree": 3, "disagree": 0}, "on_each_pair's_order": {"agree": 3, "disagree": 0}, "mean_difference": -0.173, "mean_absolute_difference_as_percent_of_the_mean_size": 6.6, "mean_absolute_difference_in_changes_between_members_as_percent_of_their_mean_size": 5.7}, "B2GP-PLYP-D3(BJ) against ωB97M-V": {"on_each_member's_sign": {"agree": 3, "disagree": 0}, "on_each_pair's_order": {"agree": 3, "disagree": 0}, "mean_difference": 0.113, "mean_absolute_difference_as_percent_of_the_mean_size": 4.3, "mean_absolute_difference_in_changes_between_members_as_percent_of_their_mean_size": 4.3}, "CCSD(T) against ωB97M-V": {"on_each_member's_sign": {"agree": 3, "disagree": 0}, "on_each_pair's_order": {"agree": 3, "disagree": 0}, "mean_difference": 0.07, "mean_absolute_difference_as_percent_of_the_mean_size": 2.6, "mean_absolute_difference_in_changes_between_members_as_percent_of_their_mean_size": 8.5}}}]}